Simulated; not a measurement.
{"reaction": "MgH2 + NH3 → MgH(NH2) + H2", "what": "Exchange of H in magnesium dihydride with NH3, in the gas", "ligands": {"NH2": "amido"}, "about": "Each species is calculated as one uncharged molecule in vacuum, in its lowest form found, whatever its form in a real solid, liquid or vapour. Molecules are chosen to fill series, and some have never been made.", "series": ["Exchange of H in MH2 with NH3, in the gas", "Exchange of X in MgX2 with NH3, in the gas"], "method": {"program": "The DFT code, in Gaussian basis sets, with all electrons and scalar relativity (X2C).", "structures": "Shapes, conformers and spins were searched with the learned potential OrbMol-v2. The lowest few of each spin were then relaxed in PBE0-D3(BJ), which also gave the harmonic vibrations. That used x2c-TZVPPall on C and H, and the energies' basis on other atoms.", "energies": "Single points on those structures, each with a search for lower electronic states, in x2c-TZVPPall (quadruple zeta from K on) with added diffuse functions, and with no counterpoise correction. Open shells are unrestricted, and so is a singlet where that lowers it. Each species has the spin that is lowest in ωB97M-V, which is the main method. ωB97M(2) is a double hybrid.", "CCSD(T)": "On restricted Hartree–Fock orbitals, in x2c-TZVPPall, plus MP2's change on going to x2c-QZVPPall with added diffuse functions. Hf to Hg instead have cc-pwCVTZ-PP and cc-pwCVQZ-PP, with core potentials. The valence is correlated, with any shells just under it, and the rest is frozen. It isn't extrapolated to a complete basis.", "thermal_terms": "An ideal gas at 1 bar, of rigid rotors with PBE0-D3(BJ)'s unscaled harmonic vibrations. The entropy of modes under about 100 cm⁻¹ is damped by Grimme's formula. Only one conformer counts, so entropies and free energies of floppy molecules are rough. All the methods share these terms, and the spin–orbit shift.", "charges_and_bond_orders": "Intrinsic charges and spin populations come from the DFT code's own form of intrinsic atomic orbitals, and bond orders are Wiberg–Mayer indices in similar orbitals.", "spin_orbit_coupling": "Only degenerate radicals' first-order lowering is counted, from their PBE0 orbitals, or for a free atom from the DFT code's built-in PBE atom."}, "check_against_measurements": "This reaction counts as unchecked, as the check had too few cases like it. On 30 measured exchange enthalpies (nearly all the mean, per ligand, of replacing all of a centre's halides, methyls or hydrides with HF or water), ωB97M-V is off by a mean of 5 kJ/mol (11%), and passes the marks that were set beforehand.", "check_of_the_search": "Of 139 random reactions that were searched again, with 2.5 times the effort and other random starts, 0 of 263 species and 2 of 32 saddles came out over 4 kJ/mol lower. The largest fall in a barrier was 41 kJ/mol (13%). The reaction enthalpies moved by a mean of 0.1 kJ/mol (0.04%). That leaves out 1 whose repeat hadn't ended.", "products_less_reactants": {"enthalpy_at_298_K_kJ_per_mol": {"ωB97M-V": -44.5, "PBE0-D3(BJ)": -40.5, "r²SCAN-D4": -50.2, "ωB97M(2)": -45.2, "CCSD(T)": -50.7}, "agreement": "The 5 values agree on its sign. They span 10 kJ/mol, or 23% of ωB97M-V's.", "its_parts_kJ_per_mol": {"ωB97M-V electronic energy": -33.4, "spin–orbit shift": 0.0, "PBE0-D3(BJ) zero-point energy": -13.5, "heating to 298 K": 2.5}, "PBE0-D3(BJ)_entropy_at_298_K_J_per_mol_K": -5, "ωB97M-V_Gibbs_energy_at_1_bar_kJ_per_mol": {"298 K": -43, "500 K": -43, "700 K": -44}, "D3(BJ)_dispersion's_part_of_PBE0's_value_kJ_per_mol": -1.4}, "barrier": {"path": "One step, in the reactant's spin, in which one molecule of the co-reactant binds to the centre, and passes a hydrogen to the leaving ligand's donor atom. No other mechanism was searched, and one may be faster. Any complex of the two reactants isn't calculated here. Where a Lewis acid meets a base such as NH3 or H2O, the barrier from their complex can be higher by 100 kJ/mol or more.", "search": "It's the lowest found in 16 tries with the learned potential OrbMol-v2, refined in PBE0-D3(BJ). It was followed downhill to both sides in PBE0-D3(BJ) too.", "check_against_measurements": "This kind of step is unchecked, as the check had no such case. A check on 9 measured activation energies (of β-hydride elimination from alkyls of B, Al and Ga, and of the decay of SiH4, Si2H6 and GeH4) missed its marks, as only 5 gave a saddle in PBE0. With ωB97M-V added for such saddles, 9 of the same cases give one, and ωB97M-V is off by a mean of 10 kJ/mol (6.3%), and most on Si2H6, whose saddle lies under its products. Its changes between like molecules are 83% off, and too few are clear for a verdict.", "from_the_separate_reactants_to_the_saddle_without_tunnelling": {"enthalpy_at_298_K_kJ_per_mol": {"ωB97M-V": 14.4, "PBE0-D3(BJ)": 0.6, "r²SCAN-D4": -9.7, "ωB97M(2)": 15.7, "CCSD(T)": 11.3}, "agreement": "The 5 values disagree on its sign. They span 25 kJ/mol, or 176% of ωB97M-V's.", "its_parts_kJ_per_mol": {"ωB97M-V electronic energy": 23.0, "spin–orbit shift": 0.0, "PBE0-D3(BJ) zero-point energy": -3.1, "heating to 298 K": -5.4}, "PBE0-D3(BJ)_entropy_at_298_K_J_per_mol_K": -117, "ωB97M-V_Gibbs_energy_at_1_bar_kJ_per_mol": {"298 K": 49, "500 K": 73, "700 K": 97}, "D3(BJ)_dispersion's_part_of_PBE0's_value_kJ_per_mol": -4.2}, "saddle_in_PBE0-D3(BJ)": {"imaginary_wavenumber_cm⁻¹": 1090, "breaking": [{"bond": "N–H", "length_Å": 1.42, "order": 0.38}, {"bond": "Mg–H", "length_Å": 1.967, "order": 0.08}], "forming": [{"bond": "H–H", "length_Å": 0.981, "order": 0.57}, {"bond": "Mg–N", "length_Å": 2.009, "order": 0.22}], "moving_hydrogen's_intrinsic_charge_e": 0.12, "centre's_intrinsic_charge_e": 1.39, "atoms_Å": "Mg 0.000 0.000 0.000; H -1.467 -0.674 0.540; H 1.644 -0.774 -0.754; N 1.278 1.503 -0.381; H 1.745 0.201 -0.700; H 1.213 2.128 -1.174; H 1.829 1.982 0.320"}}, "rates": {"method": "Transition-state theory for this one path, with no tunnelling or recrossing, for a free precursor molecule in 100 Pa of the co-reactant. It's capped where the step or its reverse would outrun the collisions of hard spheres 5 Å across. Where the two bind by over about 90 kJ/mol, most of the precursor can be held as their complex, and reacts more slowly than this. It's the forward rate alone, in the high-pressure limit, so a small molecule at a reactor's pressure can be far slower, and a surface far faster. The rates aren't checked against measurements, and an error of 10 kJ/mol changes one 8-fold at 300 °C. The methods share their entropies, whose error can be tenfold too, and isn't in the spread.", "200 °C": {"log10_of_the_rate_per_s": {"ωB97M-V": 2.3, "PBE0-D3(BJ)": 3.8, "r²SCAN-D4": 4.9, "ωB97M(2)": 2.1, "CCSD(T)": 2.6}, "spread_across_methods_in_powers_of_ten": 2.8, "in_ωB97M-V": {"set_by": "the saddle", "ΔH_kJ_per_mol": 14, "log10_of_the_prefactor_of_exp(−ΔH/RT)_per_s": 3.8}}, "300 °C": {"log10_of_the_rate_per_s": {"ωB97M-V": 2.6, "PBE0-D3(BJ)": 3.9, "r²SCAN-D4": 4.8, "ωB97M(2)": 2.5, "CCSD(T)": 2.9}, "spread_across_methods_in_powers_of_ten": 2.3, "in_ωB97M-V": {"set_by": "the saddle", "ΔH_kJ_per_mol": 15, "log10_of_the_prefactor_of_exp(−ΔH/RT)_per_s": 3.9}}, "400 °C": {"log10_of_the_rate_per_s": {"ωB97M-V": 2.9, "PBE0-D3(BJ)": 4.0, "r²SCAN-D4": 4.8, "ωB97M(2)": 2.8, "CCSD(T)": 3.1}, "spread_across_methods_in_powers_of_ten": 2.0, "in_ωB97M-V": {"set_by": "the saddle", "ΔH_kJ_per_mol": 15, "log10_of_the_prefactor_of_exp(−ΔH/RT)_per_s": 4.1}}}, "species": [{"species": "MgH2", "name": "magnesium dihydride", "formula": "H2Mg", "spin": "singlet", "starts_relaxed": {"by the learned potential": 8, "by DFT, until clearly higher": 3}, "in_PBE0-D3(BJ)": {"bonds_to_the_centre": [{"ligand": "H", "count": 2, "distances_Å": {"Mg–H": 1.705}, "bond_order": 0.5, "relaxed_force_constant_N_per_m": 149, "ligand's_intrinsic_charge_e": -0.61}], "angles_degrees": {"H–Mg–H": [180]}, "centre's_charge_e": {"intrinsic": 1.23, "Bader": 1.53}, "dipole_moment_D": 0.0, "highest_filled_level_eV": -7.2, "orbital_gap_eV": 6.53, "zero_point_energy_kJ_per_mol": 24.7, "entropy_at_298_K_J_per_mol_K": 195, "strongest_harmonic_infrared_bands_[cm⁻¹,km/mol]": [[448, 922], [1628, 436]], "atoms_Å": "Mg 0.000 0.000 0.000; H -1.460 0.300 0.828; H 1.460 -0.301 -0.828"}}, {"species": "NH3", "name": "ammonia", "formula": "H3N", "smiles": "N", "spin": "singlet"}, {"species": "MgH(NH2)", "name": "amidohydridomagnesium", "formula": "H3MgN", "spin": "singlet", "starts_relaxed": {"by the learned potential": 24, "by DFT, until clearly higher": 3}, "in_PBE0-D3(BJ)": {"bonds_to_the_centre": [{"ligand": "H", "count": 1, "distances_Å": {"Mg–H": 1.698}, "bond_order": 0.6, "relaxed_force_constant_N_per_m": 153, "ligand's_intrinsic_charge_e": -0.59}, {"ligand": "NH2", "count": 1, "distances_Å": {"Mg–N": 1.889}, "bond_order": 0.38, "relaxed_force_constant_N_per_m": 272, "ligand's_intrinsic_charge_e": -0.83}], "angles_degrees": {"H–Mg–N": [180]}, "centre's_charge_e": {"intrinsic": 1.42, "Bader": 1.61}, "dipole_moment_D": 0.62, "highest_filled_level_eV": -6.33, "orbital_gap_eV": 5.64, "zero_point_energy_kJ_per_mol": 75.4, "entropy_at_298_K_J_per_mol_K": 251, "strongest_harmonic_infrared_bands_[cm⁻¹,km/mol]": [[293, 289], [307, 198], [354, 72], [523, 142], [1638, 199]], "atoms_Å": "Mg 0.000 0.000 0.000; H -0.507 0.345 -1.583; N 0.563 -0.385 1.762; H 0.195 -1.101 2.369; H 1.291 0.086 2.278"}}, {"species": "H2", "name": "hydrogen", "formula": "H2", "smiles": "[H][H]", "spin": "singlet"}], "run_times": ["search over shapes, conformers and spins, with the learned potential OrbMol-v2, 4 runs (2 to 5 atoms): 10 to 23 s each on 4 vCPUs (AMD EPYC).", "PBE0-D3(BJ) relaxations and vibrations, in the DFT code, 4 runs (2 to 5 atoms): 3 to 46 s each on 4 vCPUs (AMD EPYC).", "single points in four functionals, with PBE0's charges and bond orders, in the DFT code, 5 runs (2 to 7 atoms): 10 to 33 s each on 4 vCPUs (AMD EPYC).", "CCSD(T) in a triple-zeta basis, and MP2 in a quadruple-zeta one, in the DFT code, 5 runs (2 to 7 atoms): 3 to 12 s each on 4 vCPUs (AMD EPYC).", "search for the saddle point, with the learned potential OrbMol-v2 (7 atoms): 67 s on 4 vCPUs (AMD EPYC).", "PBE0-D3(BJ) saddle search and vibrations, in the DFT code (7 atoms): 61 s on 4 vCPUs (AMD EPYC)."]}